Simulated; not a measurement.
{"formula": "V2MoF8", "space_group": "C2/m", "property": "phonon spectrum", "method": {"name": "harmonic phonons by finite displacements in r²SCAN+U", "program": "The DFT code for the forces and phonopy 4.13 for the interpolation, with our own scripts for the force constants and sums", "known_error": "In our tests on crystals that r²SCAN makes magnetic metals, the highest optical frequency at Γ, without any longitudinal shift, was typically 4% from the measured one and at worst 19% (12 crystals), but it gave a stable ferromagnet (hcp Co) a large imaginary mode in two programs."}, "notes": ["The force constants are from frozen waves at 6 distinct wavevectors, on a superlattice that is at least 8 Å across.", "The electrons are smeared by 0.15 eV, which weakens any anomaly that comes from the Fermi surface.", "On a superlattice under 10 Å across the displacements may be off by 5% or more, since it has few of the long waves on which they rest.", "The sums over the modes are given whether or not the crystal survives to each temperature, and leave out anharmonicity, thermal expansion, the electrons' part and the spins' part.", "The k-points can move a metal's low modes far: in our tests a denser mesh raised one by half in one metal, and made a large imaginary one real in another.", "An instability that the Fermi surface causes between the calculated wavevectors could be missed, as could a weak one to a uniform strain.", "The Debye temperature is that of a Debye spectrum with the same mean frequency, and can lie far from the usual one, which rests on the sound waves.", "The dispersion's lines are in the reciprocal axes of the conventional cell, and run from Γ up to the wave that doubles the primitive cell. A point with * is interpolated, which is least sure for the lowest branches, and can make a real mode imaginary. On a superlattice under 10 Å across, a low mode with * can be off by half or more, as one was in our test of HfVGe.", "Wavevectors q are in the reciprocal axes of the conventional cell.", "The remaining notes are on the crystal's structure and ground state.", "r²SCAN+U can choose the wrong magnetic order, or give one to a crystal that really has none."], "caution": "Some of these results are doubtful; see the notes after them.", "values": {"has_imaginary_modes": false, "highest_frequency_cm-1": 657, "optical_frequencies_at_gamma_cm-1": [82, 132, 135, 150, 172, 183, 191, 197, 205, 220, 231, 239, 244, 254, 270, 291, 324, 337, 338, 360, 368, 375, 387, 389, 422, 490, 516, 516, 524, 626], "frequencies_at_zone_boundary_cm-1": {"q = (1, 0, 0)": [54, 63, 93, 119, 125, 135, 136, 147, 164, 188, 188, 200, 218, 235, 239, 261, 272, 278, 288, 302, 313, 315, 370, 375, 386, 395, 416, 427, 450, 490, 509, 514, 626], "q = (1/2, 1/2, 0)": [64, 83, 89, 90, 120, 149, 155, 163, 168, 172, 193, 215, 215, 236, 243, 256, 264, 266, 286, 310, 322, 342, 368, 374, 377, 386, 404, 411, 447, 485, 511, 528, 657], "q = (0, 0, 1/2)": [68, 69, 77, 115, 116, 134, 142, 168, 184, 197, 214, 225, 236, 247, 257, 262, 274, 281, 296, 296, 317, 325, 370, 377, 378, 387, 390, 422, 489, 515, 517, 526, 582], "q = (1/2, 1/2, 1/2)": [81, 93, 102, 120, 130, 148, 154, 158, 176, 191, 214, 216, 238, 245, 251, 261, 271, 277, 286, 290, 313, 345, 350, 350, 381, 386, 419, 428, 452, 488, 512, 531, 611], "q = (1, 0, 1/2)": [98, 107, 122, 122, 130, 136, 147, 147, 165, 178, 185, 212, 231, 247, 251, 260, 261, 286, 291, 292, 340, 349, 353, 357, 376, 401, 402, 427, 464, 489, 507, 516, 603]}, "dispersion_cm-1": {"(ζ, 0, 0)": {"ζ = 0": [0, 0, 0, 82, 132, 135, 150, 172, 183, 191, 197, 205, 220, 231, 239, 244, 254, 270, 291, 324, 337, 338, 360, 368, 375, 387, 389, 423, 490, 516, 516, 524, 626], "ζ = 1/2*": [28, 49, 80, 103, 122, 127, 140, 171, 181, 189, 196, 198, 214, 227, 239, 243, 265, 289, 290, 301, 324, 349, 360, 375, 385, 396, 406, 416, 456, 491, 515, 524, 632], "ζ = 1": [54, 63, 93, 119, 125, 135, 136, 147, 164, 188, 188, 200, 218, 235, 239, 261, 272, 278, 288, 302, 313, 315, 370, 375, 386, 395, 416, 427, 450, 490, 509, 514, 626]}, "(0, ζ, 0)": {"ζ = 0": [0, 0, 0, 82, 132, 135, 150, 172, 183, 191, 197, 205, 220, 231, 239, 244, 254, 270, 291, 324, 337, 338, 360, 368, 375, 387, 389, 423, 490, 516, 516, 524, 626], "ζ = 1/2*": [51, 72, 93, 97, 113, 136, 153, 158, 176, 184, 198, 200, 227, 228, 252, 253, 261, 282, 285, 300, 312, 354, 357, 370, 376, 386, 402, 425, 445, 488, 520, 524, 653], "ζ = 1": [54, 63, 93, 119, 125, 135, 136, 147, 164, 188, 188, 200, 218, 235, 239, 261, 272, 278, 288, 302, 313, 315, 370, 375, 386, 395, 416, 427, 450, 490, 509, 514, 626]}, "(0, 0, ζ)": {"ζ = 0": [0, 0, 0, 82, 132, 135, 150, 172, 183, 191, 197, 205, 220, 231, 239, 244, 254, 270, 291, 324, 337, 338, 360, 368, 375, 387, 389, 423, 490, 516, 516, 524, 626], "ζ = 1/4*": [39, 48, 80, 91, 129, 143, 155, 173, 178, 196, 208, 215, 220, 227, 242, 255, 266, 278, 282, 318, 332, 339, 362, 367, 381, 384, 388, 422, 490, 513, 516, 527, 605], "ζ = 1/2": [68, 69, 77, 115, 116, 134, 142, 168, 184, 197, 214, 225, 236, 247, 257, 262, 274, 281, 296, 296, 317, 325, 370, 377, 378, 387, 390, 422, 489, 515, 517, 526, 582]}}, "density_of_states": {"bin_width_cm-1": 40, "percent_of_modes": [0, 4, 8, 10, 10, 10, 11, 9, 6, 11, 6, 2, 6, 3, 0, 2, 1]}, "mean_frequency_cm-1": 285, "mean_frequency_by_element_cm-1": {"V": 282, "Mo": 224, "F": 293}, "debye_temperature_of_the_mean_frequency_K": 546, "widest_gap_cm-1": 49, "branch_groups": [{"branches": 32, "range_cm-1": [0, 533], "kinetic_energy_percent": {"F": 72, "V": 18}}, {"branches": 1, "range_cm-1": [582, 657], "kinetic_energy_percent": {"F": 87, "V": 13}}], "zero_point_energy_meV_per_atom": 52.9, "vibrational_free_energy_meV_per_atom": {"50 K": 53, "100 K": 51, "200 K": 40, "298 K": 21, "600 K": -78, "1000 K": -266}, "vibrational_entropy_J_per_K_mol_atoms": {"50 K": 1.5, "100 K": 5.7, "200 K": 15.1, "298 K": 22.8, "600 K": 38.7, "1000 K": 51.0}, "isochoric_heat_capacity_J_per_K_mol_atoms": {"50 K": 3.3, "100 K": 9.5, "200 K": 17.5, "298 K": 20.9, "600 K": 23.8, "1000 K": 24.5}, "isochoric_specific_heat_at_298_K_J_per_g_K": 0.658, "mean_on_site_force_constant_N_per_m": {"V": 294, "Mo": 386, "F": 118}, "rms_displacement_along_one_axis_at_298_K_Å": {"V": 0.08, "Mo": 0.082, "F": 0.114}, "rms_displacement_along_one_axis_at_0_K_Å": {"V": 0.041, "Mo": 0.036, "F": 0.064}, "rms_displacement_by_axis_at_298_K_Å": {"V": {"a": 0.083, "b": 0.079, "c": 0.077}, "Mo": {"a": 0.078, "b": 0.068, "c": 0.096}, "F": {"a": 0.115, "b": 0.112, "c": 0.114}}}, "structure": {"cell": {"a": 9.659, "b": 6.962, "c": 4.182, "beta": 90.98}, "sites": [["V", "4i", 0.38, 0, 0.7494], ["Mo", "2a", 0, 0, 0], ["F", "4i", 0.18, 0, 0.7447], ["F", "4i", 0.4068, 0, 0.2477], ["F", "8j", 0.1013, 0.2192, 0.243]], "relaxed_in": "r²SCAN+U (U = 1 eV on V and 2.7 eV on Mo)", "starting_structure": "a calculated one from the Alexandria database"}, "ground_state": {"method": "r²SCAN+U", "program": "dft", "energy_above_hull_meV_per_atom": 70, "magnetic_order": "antiferromagnetic", "kind_of_order_is_decided_in_this_method": false}, "notes_on_the_results": {"notes": ["The zone's boundary is listed only where a wave doubles the cell. The softest mode there has 42% of its kinetic energy on F, 38% on Mo and 20% on V, and moves the atoms mostly along c.", "It's calculated as a metal, without LO–TO splitting, so if the real crystal has a gap, the top of each band of modes may be too low.", "The forces are those of its calculated antiferromagnetic order at 0 K.", "The remaining notes are on the crystal's structure and ground state.", "The lowest calculated mixture of competing phases rests on the fitted energy of Mo, with which that metal's compounds are usually off by 0.1 eV for each of its atoms, and seldom by over 0.3. Alloys and other metal-rich compounds of Mo are left out in r²SCAN+U, and one of them might lower the mixture.", "The magnetic order is undecided, since the lowest states are too close to rank with confidence.", "The ground state's Fermi level lies less than 0.1 eV above a gap of about 0.9 eV, with 2 electrons between them for every 22 atoms, and about 0.1 eV below a gap of about 2.4 eV, with 2 holes between them for every 22 atoms.", "The crystal comes out as a metal with its U, which suits insulators: a U favours moments, and an order of charges or orbitals that would open a gap can be missed."]}, "run_times": {"this_property": ["r²SCAN+U single point, 92 runs (spin-polarised): from 33 s (22 atoms, 256 k-points) to 6.5 min (44 atoms, 128 k-points) on 16 vCPUs, summing to 4.8 h.", "phonopy, phonon spectrum and thermal properties from given force constants (11 atoms): 2 s on 4 vCPUs (AMD EPYC).", "phonopy, phonon density of states from given force constants (11 atoms): 2 s on 4 vCPUs (AMD EPYC).", "phonopy, phonon dispersion from given force constants (11 atoms): 2 s on 4 vCPUs (AMD EPYC).", "Together these used 76 vCPU-hours."]}}